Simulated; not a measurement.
{"property": "core-level binding energies and their shifts (XPS)", "surface": "Si(100)-(2×1), with one OH and one H on each dimer, and every OH on the same side of the row", "species": "BCl3 (boron trichloride), after a reaction on the surface. It is split into BCl2HO (with OH from the slab, with no bond to the surface) and Cl (bonded to the surface's Si). Within the adsorbate 1 B–Cl bond opened. Within the slab 1 Si–O bond opened.", "structure_from": "r²SCAN+rVV10 in our DFT code relaxed it, after a search with a learned potential. That search was for the whole adsorbate and met this product on the way, so other products may lie lower, and the barrier to it wasn't calculated. In that functional it lies at -1.30 eV from the clean slab and the free adsorbate.", "series": ["Core levels of the products of the adsorption of chlorinating gases on Si(100)-(2×1), with one OH and one H on each dimer, and every OH on the same side of the row, changing the gas", "Core levels of the products of the adsorption of compounds of B on Si(100)-(2×1), with one OH and one H on each dimer, and every OH on the same side of the row, changing the ligands", "Core levels of the products of the adsorption of the compounds MCl3 on Si(100)-(2×1), with one OH and one H on each dimer, and every OH on the same side of the row, changing the central atom M", "Core levels of the products of the adsorption of BCl3 on the hydroxylated (100) faces of Si and Ge, changing the share of Ge", "Core levels of the products of the adsorption of BCl3 on Si(100), changing how the surface is ended"], "slab": "The slab was cut from the bulk crystal, with 7 atomic layers and an H-capped back. The lowest 2 layers and their H are held. The best arrangements from annealing with the learned potential PET-MAD-S were at most 0.01 eV lower in DFT. Here its cell has 56 Si, 24 H, 4 O, B and 3 Cl in all, on 1.18 nm², which makes 0.85 of the added species per nm². The clean face is metastable, as a rearranged form of a slab of 84 atoms lies about 0.8 eV lower in r²SCAN+rVV10.", "definition": "A binding energy is the energy that takes one electron out of that atom's core shell, with the other electrons relaxed and the nuclei held, as in the main line of an X-ray photoelectron spectrum (XPS). It counts from the clean face's vacuum level, with the substrate's own lines held where they are on the clean face, as spectra are aligned in practice. A measured spectrum counts from the sample's Fermi level, and so lies several eV lower, so it's the distances between the lines here, the substrate's included, that compare with one. A shift is this line less the other, so that a positive one is a higher binding energy. Its initial-state part is the change in the depth of the shell's Kohn–Sham level without a hole, and its final-state part is the rest, which is negative where the hole is better screened. Satellites, multiplets and vibrations are left out.", "method": "Plane-wave PAW DFT in VASP 6.6.1, in r²SCAN, HSE06 and PBEsol, all on that one structure, with a cutoff of 450 eV, real-space projectors, Gaussian smearing of 0.05 eV, a shifted 2×2 mesh, and the Coulomb kernel cut off across the vacuum. The PAW files are Si_GW, H, O, B and Cl_GW. Each energy is the difference of two self-consistent total energies, with and without the hole (ΔSCF). The hole is spherical and has no spin, and the rest of the core is frozen. The runs have no spin. The electron leaves the slab. Our own classical correction turns the thin slab, with a hole in every cell, into a thick solid with one hole. It treats the hole as a charge in a layered dielectric (after Komsa and Pasquarello, Phys. Rev. Lett. 110, 095505, 2013), whose permittivity is the slab's own answer to a field in r²SCAN. With a hole the bands' fillings are held, with few or no empty bands, so VASP's warnings of too few bands and of their order are expected. The energy is minimised until a step gains under 3 meV, or for at most 16 steps (twice, if those still gain over 30), in PBEsol from the ground state's orbitals, and then in each other functional from the last one's. That aims at the state which grows out of the ground state, though where the hole pulls an empty level down, electrons can drift into it. HSE06 took one point of that mesh, plus r²SCAN's change from there to the whole mesh. Charges are Bader's, from critic2, and count the hole's own. They're only a rough guide to a shift, since a hole makes its atom's basin swell, and the border between two atoms of one element moves easily. So a species' gain of Bader electrons overstates what the hole draws from the slab, most of all where its atom is bonded to the surface. A bond here is a distance within about 0.4 Å of the sum of two covalent radii.", "scale": "The calculation gives only differences, so each functional is made to match one measured line of each element, which no shift depends on: B 1s at 199.98 eV in BCl3 gas (as given by Beach, 1985); Cl 2p3/2 at 207.39 eV in HCl gas (as given by Beach, 1985); Si 2p3/2 at 107.1 eV in SiH4 gas (our estimate from the 107.3 eV that Ozaki et al., 2016 give for Si 2p, which we take for the doublet's centre); O 1s at 539.9 eV in H2O gas (as given by Ozaki et al., 2016).", "known_errors": "Our lab check was on bare and ended faces of Si, Ge, diamond and SiC, small organic molecules on Si and Ge, and bare III–V faces. r²SCAN missed 31 measured shifts between two lines of one element in one sample by 0.12 eV on average, or 25% of their mean size (HSE06 by 0.12 eV and PBEsol by 0.14 eV), and by 0.6 at most, and had the right sign in 24 of the 25 of 0.2 eV or more. It missed 6 distances between lines of unlike elements by 0.17 eV on average, or 0.06% (HSE06 by 0.16 eV and PBEsol by 0.24 eV), and by 0.3 at most. In a change of those from one species or surface to another it missed by 0.23 eV, or 25% of the changes' mean size. That met our own marks. It had no case like this one, with such a species on this sort of substrate, so these values' errors may be larger. On the molecules by which we chose the PAW files, r²SCAN's shifts differed on average from those of all-electron PySCF, whose whole core relaxes, by 0.10 eV for B (3%; 5 molecules; 0.12 eV in the final-state part alone), 0.09 eV for Cl (3%; 7 molecules; 0.03 eV in the final-state part alone), 0.18 eV for Si (7%; 6 molecules; 0.11 eV in the final-state part alone) and 0.03 eV for O (2%; 8 molecules; 0.05 eV in the final-state part alone). In tests on a few insulators and semiconductors, a line moved by 0.03 eV on average and 0.16 at most with the holes twice as far apart, at the same coverage (21 holes, in PBEsol); by 0.03 eV on average and 0.10 at most with a thicker slab (9 holes, in PBEsol); by 0.01 eV on average and 0.08 at most with a finer k-mesh (15 holes, in PBEsol); by 0.03 eV on average and 0.13 at most with a cutoff of 600 eV and exact projectors (9 holes, in r²SCAN). No shift of a surface species from a free molecule was checked against measurements, and such a one also has the error of the face's vacuum level. The lines are for this coverage, and include the field of the species in the other cells. In three PBEsol tests outside metals, a quarter of the coverage moved a line by 0.14 to 0.37 eV, or 14 to 27% of the species' change to the vacuum level. A line also depends on its structure: bonds 0.02 Å shorter moved one molecule's Hf 4f by 0.22 eV.", "substrate": {"about": "Its own lines are of a hole on one atom near the clean slab's middle, which is only 6 Å under its outermost atoms, moved by their initial-state shifts to the mean of that element's atoms there.", "binding_energy_eV": {"Si 2p3/2": {"r²SCAN": 103.57, "HSE06": 103.68, "PBEsol": 103.71}}, "standard_deviation_of_those_atoms'_levels_in_r²SCAN_eV": {"Si": 0.15}, "electronic_permittivity_in_the_slab's_middle_in_r²SCAN": 11.3, "change_of_the_vacuum_level_from_the_clean_face's_in_r²SCAN_eV": 0.74}, "lines": [{"line": "B 1s", "atom": "B1", "which_is": "B in BCl2, bonded to 2 Cl, and to O of the surface", "atoms_like_it_with_itself": 1, "bond_lengths_ang": {"Cl": [1.76, 1.77], "surface O": [1.33]}, "height_over_the_clean_face's_outermost_heavy_atom_ang": 2.0, "binding_energy_eV": {"r²SCAN": 197.49, "HSE06": 197.47, "PBEsol": 197.46}, "shifts": [{"from": "free BCl3's B bonded to 3 Cl", "eV": {"r²SCAN": -2.49, "HSE06": -2.51, "PBEsol": -2.52}, "initial-state_part_in_r²SCAN_eV": -1.67, "final-state_part_in_r²SCAN_eV": -0.82}], "in_r²SCAN": {"bader_charge_without_and_with_the_hole_e": [2.18, 1.2], "species'_gain_of_bader_electrons_with_the_hole": 0.49, "correction_for_the_hole's_images_already_included_eV": 3.28}}, {"line": "Cl 2p3/2", "atom": "Cl2", "which_is": "Cl, bonded to Si of the surface", "atoms_like_it_with_itself": 1, "bond_lengths_ang": {"surface Si": [2.1]}, "height_over_the_clean_face's_outermost_heavy_atom_ang": 0.4, "binding_energy_eV": {"r²SCAN": 203.62, "HSE06": 203.61, "PBEsol": 203.56}, "shifts": [{"from": "free BCl3's Cl bonded to B", "eV": {"r²SCAN": -3.26, "HSE06": -3.28, "PBEsol": -3.3}, "initial-state_part_in_r²SCAN_eV": -0.96, "final-state_part_in_r²SCAN_eV": -2.3}], "in_r²SCAN": {"bader_charge_without_and_with_the_hole_e": [-0.76, -0.03], "species'_gain_of_bader_electrons_with_the_hole": 0.23, "correction_for_the_hole's_images_already_included_eV": 2.71}}, {"line": "Cl 2p3/2", "atom": "Cl3", "which_is": "Cl in BCl2, bonded to B", "atoms_like_it_with_itself": 2, "bond_lengths_ang": {"B": [1.76]}, "height_over_the_clean_face's_outermost_heavy_atom_ang": 2.5, "binding_energy_eV": {"r²SCAN": 204.55, "HSE06": 204.58, "PBEsol": 204.52}, "shifts": [{"from": "free BCl3's Cl bonded to B", "eV": {"r²SCAN": -2.33, "HSE06": -2.32, "PBEsol": -2.35}, "initial-state_part_in_r²SCAN_eV": -1.25, "final-state_part_in_r²SCAN_eV": -1.08}], "in_r²SCAN": {"bader_charge_without_and_with_the_hole_e": [-0.72, 0.06], "species'_gain_of_bader_electrons_with_the_hole": 0.14, "correction_for_the_hole's_images_already_included_eV": 3.32}}, {"line": "Si 2p3/2", "atom": "Si4", "which_is": "surface Si bonded to 3 Si, and to Cl of the species", "atoms_like_it_with_itself": 1, "bond_lengths_ang": {"Si": [2.35, 2.36, 2.41], "species Cl": [2.1]}, "height_over_the_clean_face's_outermost_heavy_atom_ang": -1.6, "binding_energy_eV": {"r²SCAN": 104.64, "HSE06": 104.76, "PBEsol": 104.68}, "shifts": [{"from": "the substrate's own line", "eV": {"r²SCAN": 1.07, "HSE06": 1.08, "PBEsol": 0.97}, "initial-state_part_in_r²SCAN_eV": 0.84, "final-state_part_in_r²SCAN_eV": 0.23}], "in_r²SCAN": {"bader_charge_without_and_with_the_hole_e": [0.53, -0.56], "correction_for_the_hole's_images_already_included_eV": 2.46}}, {"line": "O 1s", "atom": "O5", "which_is": "surface O bonded to H, and to B of the species", "atoms_like_it_with_itself": 1, "bond_lengths_ang": {"H": [0.99], "species B": [1.33]}, "hydrogen_bonds": ["donated to O, 1.70 Å from the H"], "height_over_the_clean_face's_outermost_heavy_atom_ang": 0.7, "binding_energy_eV": {"r²SCAN": 537.05, "HSE06": 537.06, "PBEsol": 537.01}, "in_r²SCAN": {"bader_charge_without_and_with_the_hole_e": [-1.48, -0.89], "correction_for_the_hole's_images_already_included_eV": 3.09}}], "agreement_of_the_functionals": {"shifts_whose_sign_they_agree_on": 4, "shifts_whose_sign_they_disagree_on": 0, "their_mean_span": "0.06 eV, or 2% of the shifts' mean size"}, "clean_face's_top_atoms'_binding_energies_in_r²SCAN_eV": ["O bonded to H and Si, 0.0 Å deep: 536.60", "Si bonded to O and 3 Si, 1.5 Å deep: 104.55", "Si bonded to H and 3 Si, 1.5 Å deep: 103.77", "Si bonded to 4 Si, 2.8 Å deep: 103.48"], "structure": {"about": "In Å, with z along the outward normal. The atoms with lines are numbered, and the rest of the species and the slab's nearest atoms follow.", "cell_ang": [[10.872, 0.0, 0.0], [0.0, 10.872, 0.0], [0.0, 0.0, 24.0]], "atoms": ["B1 0.00 0.00 0.00", "Cl2 -0.15 -3.01 -1.56", "Cl3 -1.66 0.13 0.57", "Si4 0.49 -3.34 -3.53", "O5 0.29 0.33 -1.26", "Cl 1.24 -0.54 1.14", "H 1.24 0.21 -1.49", "Si -1.30 -4.23 -4.76", "Si 1.42 -1.47 -4.66", "Si 2.22 -5.01 -3.51", "O 2.85 0.01 -1.98", "H -0.14 2.86 -2.08", "H -2.16 -4.97 -1.48", "H -2.89 0.05 -2.10", "H 3.47 0.65 -1.60", "H 2.56 -5.36 -2.10", "Si 2.70 -2.77 -6.17", "Si 0.00 -5.51 -6.22"]}, "run_times": ["the ground state of a slab in VASP, in PBEsol and then r²SCAN, with its answer to a field (88 atoms): 1,216 s on 16 vCPUs (AMD EPYC).", "the ground state of a slab in VASP, in PBEsol and then r²SCAN and then HSE06 (88 atoms): 400 s on 16 vCPUs (AMD EPYC).", "a core hole of a slab in VASP, in PBEsol and then r²SCAN, 5 runs (88 atoms): 207 to 323 s each on 16 vCPUs (AMD EPYC, Intel Xeon).", "a core hole of a slab in VASP, in PBEsol and then r²SCAN and then HSE06, 5 runs (88 atoms): 267 to 380 s each on 16 vCPUs (AMD EPYC, Intel Xeon)."]}